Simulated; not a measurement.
{"formula": "Ba2Pt2In", "space_group": "Immm", "property": "magnetic moments under pressure", "method": {"name": "r²SCAN, from cells of slightly less and more volume with the shape and atoms relaxed, at 0 K", "program": "dft", "known_error": "In our tests of r²SCAN on three strongly magnetic metals, the net moment's fall with pressure was within 12% of the measured one in two of them, but three times too small in YFe₂, and in 29 crystals whose d ln m/d ln V was 1 or more, another meta-GGA found no magnetic order in half, and typically differed by a factor of two in the rest."}, "notes": ["The values leave out spin–orbit coupling."], "caution": "The crystal's structure or ground state is in some doubt; see the notes after the results.", "structure": {"cell": {"a": 4.594, "b": 6.022, "c": 10.034}, "sites": [["Ba", "4i", 0, 0, 0.3024], ["Pt", "4g", 0, 0.2662, 0], ["In", "2b", 0, 0.5, 0.5]], "relaxed_in": "r²SCAN", "starting_structure": "a calculated one from the Alexandria database"}, "values": {"log_moment_slope_with_log_volume": -2.09, "hydrostatic_bulk_modulus_GPa": 56.4}, "ground_state": {"method": "r²SCAN", "program": "dft", "energy_above_hull_meV_per_atom": 63, "magnetic_order": "ferromagnetic", "kind_of_order_is_decided_in_this_method": false}, "notes_on_the_results": {"notes": ["With 2% less and more volume (steps of 0.02 in ln V), and the shape and atoms relaxed, in the same magnetic order, the pressure changes by +1.19 and −1.06 GPa, which is a bulk modulus of 56.4 GPa. Each 1% of volume changes a by 0.10%, b by 0.36% and c by 0.55%.", "The integral of the spin density's size, which is 0.09 μB per atom, changes by +3.44% when squeezed and by −4.91% when stretched, so d ln m/d ln V is −2.09. The net moment changes by +0.019 and −0.025 μB per formula unit.", "The remaining notes are on the crystal's structure and ground state.", "Another structure of this formula, one built by analogy with a form of Sr₂Pt₂In, in space group C2/c, lies 57 meV per atom below the crystal.", "The magnetic order is undecided, since the lowest states are too close to rank with confidence. DFT often gives a metal weak moments that the real one lacks, so this one's may not be real."]}, "run_times": {"this_property": ["r²SCAN relaxation in a fixed cell, 8 runs (5 atoms, 768 k-points, spin-polarised): from 20 s (1 step) to 39 s (4 steps) on 16 vCPUs (Intel Xeon), summing to 4.4 min."]}}